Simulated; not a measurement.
{"formula": "Ga4AsP3", "space_group": "P-43m", "property": "a calculation that gave no result", "of": {"calculation": "a search for hops corrected by DFT", "settings": {"ion": "Ga", "by": "vacancy", "directions": 1}}, "method": {"name": "a search for hops corrected by DFT, for the crystal as relaxed in r²SCAN", "program": "UPET 0.3.1, and the DFT code"}, "notes": ["The remaining notes are on the crystal's structure and ground state.", "The gap in r²SCAN is typically 20 to 30% too narrow, by our tests."], "structure": {"cell": {"a": 5.505}, "sites": [["Ga", "4e", 0.2542, 0.2542, 0.2542], ["As", "1a", 0, 0, 0], ["P", "3c", 0, 0.5, 0.5]], "relaxed_in": "r²SCAN", "starting_structure": "an ordered model of a disordered alloy, made by putting other elements into a structure from the Materials Project or the Crystallography Open Database and relaxing it with the learned potential PET-OMat"}, "ground_state": {"method": "r²SCAN", "program": "dft", "energy_above_hull_meV_per_atom": 6, "magnetic_order": "none"}, "notes_on_the_results": {"notes": ["No barrier is given for Ga by vacancies, since DFT didn't settle the saddle in 10 steps from the learned potential's structure. The search ran in the learned potential PET-MAD, in a supercell of 64 atoms that repeats every 11.0 Å, with the crystal's lattice held. The vacancy is made by removing Ga³⁺, against a uniform background charge. A real vacancy may take a lower charge than that. Energies are counted from the vacancy's lowest form, and the potential's values, with the same correction for the cell's size, are in brackets. Those come from structures that the potential relaxed and DFT didn't. The hops calculated in r²SCAN are one of 3.89 Å along ⟨110⟩, with its saddle at 2.10 eV (1.88); one of 3.83 Å along ⟨110⟩, at 2.27 eV (1.85); one of 3.96 Å along ⟨110⟩, at 2.27 eV (1.64). DFT's steps broke off before they had settled the saddle at 2.10 eV, so that energy is only the last step's, and is no result. The potential's own energies, on structures that it relaxed and DFT didn't, give 1.85 eV. Taken as they stand, DFT's give a path in all three directions at 2.10 eV, which includes +0.18 eV for the cell's size, from structures that the potential relaxed and DFT didn't. That figure comes from a run that broke down, so it is no result. In the supercell the potential has 1.74 eV for the saddle that limits its own easiest path, and on the same structures, with no atom moved, a second potential, PET-OMat, has 1.61 eV."]}, "run_times": {"this_calculation": ["The learned potential PET-MAD, relaxations and nudged elastic bands for a vacancy's hops (63 atoms, at least 3 paths, minima and saddles relaxed again with 255 atoms): 2.6 min on 16 vCPUs (Intel Xeon).", "The learned potential PET-MAD, finite-difference Hessian to precondition DFT's steps, 4 runs (63 atoms): 32 to 41 s each on 4 vCPUs, summing to 2.4 min.", "r²SCAN single point, 28 runs (63 atoms, 1 k-point, charged cell): 17 to 30 s each on 4 vCPUs (AMD EPYC), summing to 11 min.", "Together these used 96 vCPU-minutes."]}}